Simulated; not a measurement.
{"formula": "FeP3", "space_group": "P-1", "property": "spin–orbit splittings at the band edges", "method": {"name": "r²SCAN with spin–orbit coupling", "program": "dft", "known_error": "In our tests on 11 semiconductors with no atom heavier than tellurium, r²SCAN's split-off energies were typically 5% under the measured ones (in Carrier and Wei, arXiv:cond-mat/0403409), while its gaps are usually too narrow, and its spin splittings have had only one test against measurement (Sakano et al., arXiv:1205.3005)."}, "notes": ["The bands, and so the gap, were made self-consistent with spin–orbit coupling, with no atom moved.", "The crystal has an inversion, which with time reversal keeps every level twofold, so no band's spins are split.", "Coordinates of k are in the reciprocal axes of the conventional cell.", "The remaining notes are on the crystal's structure and ground state.", "r²SCAN puts the magnetic metals Cr, Fe and Co too low in energy beside many of their compounds, so one that has been made can seem unstable, most of all where that element is among its competing phases."], "structure": {"cell": {"a": 5.659, "b": 5.735, "c": 7.854, "alpha": 111.43, "beta": 97.2, "gamma": 106.74}, "sites": [["Fe", "2i", 0.2236, 0.0878, 0.4576], ["Fe", "2i", 0.2737, 0.803, 0.8716], ["P", "2i", 0.1482, 0.3711, 0.1554], ["P", "2i", 0.1708, 0.0615, 0.7262], ["P", "2i", 0.1893, 0.5059, 0.5648], ["P", "2i", 0.3027, 0.4795, 0.9427], ["P", "2i", 0.3312, 0.0897, 0.1783], ["P", "2i", 0.3539, 0.7395, 0.4163]], "relaxed_in": "r²SCAN", "starting_structure": "a guess, made by putting other elements into another crystal's structure, and relaxing or resizing it with learned potentials"}, "values": {"r²SCAN_gap_without_the_coupling_eV": 0.9, "r²SCAN_gap_with_the_coupling_eV": 0.9, "valence_top_at": "Γ", "conduction_bottom_at": "near k = (0.22, −0.38, 0)", "valence_spin_splitting_meV": 0, "valence_spin_splitting_coefficient_α_eV_Å": 0, "conduction_spin_splitting_meV": 0, "conduction_spin_splitting_coefficient_α_eV_Å": 0}, "ground_state": {"method": "r²SCAN", "program": "dft", "energy_above_hull_meV_per_atom": 28, "magnetic_order": "none"}, "notes_on_the_results": {"notes": ["Without the coupling, neither edge is a threefold level that lies clear of the other bands, so no split-off energy is given.", "The remaining notes are on the crystal's structure and ground state.", "At its size, the gap in r²SCAN is typically 20 to 40% too narrow, by our tests, and can be under half the real one."]}, "run_times": {"this_property": ["r²SCAN+SOC single point with band energies (16 atoms, 75 k-points, with a search for the band edges over many further k-points): 17 s on 16 vCPUs (AMD EPYC)."]}}